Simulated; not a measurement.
{"fragment": "CH2CCH2", "formula": "C3H4", "face": "NiSi₂(111)", "about": "Part of a network of reactions for the thermal atomic layer deposition of NiSi2 on itself. The slab was cut from the crystal at rev-vdW-DF2's lattice (a = 5.437 Å), and is 10.9 Å thick, with its lowest 50% of atoms held and Si outermost. In rev-vdW-DF2 it had the lowest surface energy of 18 endings of 9 low-index faces that aren't polar, each in its smallest cell, at chemical potentials midway between those of the film's equilibria with its two neighbouring solids. In rev-vdW-DF2's tests of this slab with Cl, CO and an adatom, a finer k-mesh than the energies' moved an energy of adsorption by up to 0.02 eV (2.5%), a wider cell (where the site was the same) by 0.009 eV (1.1%), and more held layers by 0.01 eV (1.2%), where the percentages are of those energies' mean size.", "method": "Plane-wave PAW DFT. rev-vdW-DF2 made the structures and vibrations, from starts that learned potentials proposed, and r²SCAN+rVV10, optB88-vdW and RPBE are single points on those structures. optB88-vdW is close kin to rev-vdW-DF2, so their agreement shows little, and RPBE has no dispersion, so it binds large fragments too weakly. A star marks what is adsorbed. Each fragment is alone in its cell on a clean face, where a film that grows is crowded and rough. Energies are electronic, with no zero-point energy unless they say so. The slab is Ni36Si72, with its lowest 54 atoms held, in a cell of 1.15 nm² by 27.5 Å, with a dipole correction. Its k-mesh is 2×2 shifted for structures and 3×3 shifted for energies, which are extrapolated from a Gaussian smearing of 0.2 eV. Each energy had a search for lower electronic states. rev-vdW-DF2's also tested for a magnet, and the other methods have spin only where it found one. Free molecules and solids were relaxed in rev-vdW-DF2 too, in cells and meshes of their own, and each method has one cutoff for them and the slab. Atoms count as bonded within 1.22 times the sum of their covalent radii plus 0.1 Å, and hollows of different stacking aren't told apart. Wavenumbers are with the slab held still, so by the reduced mass the stretch of a bond to one of its atoms is too low, by up to about half where that atom is much the lighter.", "search": "The learned potential PET-MAD relaxed 112 starts, which were made by docking it at random sites. It then tried 64 changes to the lowest. Another learned potential relaxed 144 more starts. DFT relaxed 2 of the proposed structures.", "known_errors": ["Against 9 binding energies of H, O and small molecules on Ru, Rh and Ir, derived from measurements, the mean absolute error was 0.33 eV (29% of the mean size) in rev-vdW-DF2, 0.49 (43%) in r²SCAN+rVV10, 0.33 (29%) in optB88-vdW and 0.29 (25%) in RPBE. In rev-vdW-DF2, all of them were too strong. RPBE's error is mostly that of NH₃ and two alkanes, which it binds too weakly or not at all. In rev-vdW-DF2, 7 differences between them of over 0.2 eV (0.61 on average) were 25% off, and 100% had the right sign. So rev-vdW-DF2 missed our pass mark (0.2 eV and 25%, with differences under 50% off and 85% right in sign). Trends between faces are barely tested. No measured case had a halogen, a precursor or a large ligand, or was on Mo or a compound.", "A random 75 early fragments were searched again, about three times as hard and from another seed. In rev-vdW-DF2 that found a state over 0.1 eV lower (3% of a mean formation energy) in 6 of them, by at most 0.8 eV. The larger ones among them had had about 50 to 65 starts on PET-MAD, where later ones have 112."], "first_starts_that_became_something_else_on_PET-MAD": {"cyclo[CCH2CH2]*": 2}, "adsorption_energy_eV": {"reaction": "CH2CCH2(g) → CH2CCH2*", "rev-vdW-DF2": -2.04, "r²SCAN+rVV10": -2.32, "optB88-vdW": -1.99, "RPBE": -1.17, "range": "1.15 eV, 61% of their mean size (0.33 eV without RPBE)", "signs": "agree"}, "formation_energy_eV": {"reaction": "3 CH4(g) → CH2CCH2* + 4 H2(g)", "rev-vdW-DF2": 2.66, "r²SCAN+rVV10": 2.88, "optB88-vdW": 2.66, "RPBE": 3.67, "range": "1.01 eV, 34% of their mean size (0.22 eV without RPBE)", "signs": "agree"}, "desorption": {"about": "Whole, by detailed balance with an ideal gas, assuming that every collision sticks with no barrier, on 15 sites a nm². It may react sooner. The adsorbate's atoms vibrate harmonically on a rigid slab, with imaginary modes and those under 50 cm⁻¹ raised to that, which understates the entropy of what is loosely bound.", "°C": [200, 300, 400], "rev-vdW-DF2_zero_point_change_on_adsorbing_eV": 0.09, "free_energy_of_adsorption_at_10_Pa_eV": {"rev-vdW-DF2": [-0.64, -0.36, -0.08], "r²SCAN+rVV10": [-0.92, -0.63, -0.35], "optB88-vdW": [-0.58, -0.3, -0.02], "RPBE": [0.23, 0.51, 0.79]}, "log10_rate_constant_per_s": {"rev-vdW-DF2": [-2.7, 0.9, 3.5], "r²SCAN+rVV10": [-5.7, -1.5, 1.4], "optB88-vdW": [-2.1, 1.4, 3.9], "RPBE": [6.5, 8.6, 10.0], "range": [12.2, 10.1, 8.6], "range_without_RPBE": [3.6, 2.9, 2.5]}}, "in_rev-vdW-DF2": {"bonded": "C to 1 Si (×2); C to 1 Ni and 1 Si", "bonds_to_the_slab_Å": {"C1–Si(s)": [1.96], "C4–Si(s)": [1.92], "C4–Ni(s)": [2.1], "C5–Si(s)": [1.96]}, "own_bonds_Å": {"C1–H2": 1.1, "C1–H3": 1.1, "C1–C4": 1.51, "C4–C5": 1.51, "C5–H6": 1.1, "C5–H7": 1.1}, "bader_charge_e": -1.77, "bader_charges_e": {"C1": -0.57, "H2": 0.04, "H3": 0.03, "C4": -0.75, "C5": -0.57, "H6": 0.04, "H7": 0.03}, "work_function_eV": {"clean": 4.74, "with_it": 4.42}, "d_band_centre_of_the_bonded_atoms_when_clean_eV": -2.67, "largest_move_of_a_slab_atom_Å": 0.2, "wavenumbers_cm-1": "159 246 263 397 467 493 575 668 682 883 986 1040 1067 1132 1148 1369 1385 2922 2924 2985 2989", "poses_and_their_eV_above_it_on_the_structures_mesh": [["C to 1 Si (×2); C to 1 Ni and 1 Si", 0.0], ["C to 1 Si (×2)", 0.51]], "structure_Å": "C1 0.00 0.00 1.62; H2 -0.25 -1.05 1.86; H3 0.50 0.45 2.50; C4 -1.18 0.80 1.12; C5 -1.28 2.23 1.62; H6 -2.31 2.54 1.86; H7 -0.64 2.43 2.49; Si(s) 1.10 -0.11 0.00; Ni(s) -0.79 1.02 -0.93; Si(s) -2.62 -0.03 0.17; Si(s) -0.83 3.22 0.00"}, "run_times": ["a search for a fragment's poses with the learned potential PET-MAD (115 atoms): 542 s on 16 vCPUs (Intel Xeon).", "relaxations with a learned potential, and not DFT (115 atoms): 33 s on one shared H100.", "rev-vdW-DF2 relaxation of a slab, 3 runs (108 to 115 atoms): 33 to 96 s each on 16 vCPUs (AMD EPYC).", "rev-vdW-DF2 single point on a slab, with a search for lower electronic states, 3 runs (108 to 115 atoms): 26 to 307 s each on 16 vCPUs (AMD EPYC).", "r²SCAN+rVV10 single point on a slab, with a search for lower electronic states, 2 runs (108 to 115 atoms): 128 to 196 s each on 16 vCPUs (AMD EPYC).", "optB88-vdW single point on a slab, with a search for lower electronic states, 2 runs (108 to 115 atoms): 47 to 51 s each on 16 vCPUs (AMD EPYC).", "RPBE single point on a slab, with a search for lower electronic states, 2 runs (108 to 115 atoms): 42 to 45 s each on 16 vCPUs (AMD EPYC).", "rev-vdW-DF2 force constants of an adsorbate by finite differences in the DFT code, 2 runs (115 atoms): 315 to 444 s each on 16 vCPUs (AMD EPYC)."]}